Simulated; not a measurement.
{"formula": "Mo2SeS3", "space_group": "P-6m2", "property": "shifts of the vibrations at Γ with pressure", "method": {"name": "harmonic modes at Γ, from force constants by displacements in r²SCAN+rVV10, in cells with 2% less and more volume, with the shape and atoms relaxed", "program": "The DFT code, with our own scripts for the modes and their slopes", "known_error": "In our tests on 14 insulators without moments, half of 62 measured slopes, all under 10 cm⁻¹ per GPa, were met within 0.4, and nine in ten within 1.1."}, "notes": ["A Grüneisen parameter is −d ln ν/d ln V, and a slope is that times the frequency over the bulk modulus, both at zero pressure and 0 K.", "Under 50 cm⁻¹ neither a Grüneisen parameter nor a slope counts as a value, since a small error in the forces can change them much.", "In our tests, two codes' Grüneisen parameters differed by up to 0.15 for lines above 170 cm⁻¹, and mostly by up to 0.4 for those from 90 to 150, and none under 90 was compared. For a line near 90 cm⁻¹ that pressure softens fast, they were −5.9 and −4.4.", "Polar modes are taken at their transverse frequencies."], "caution": "Some of these results are doubtful; see the notes after them.", "values": {"highest_mode_slope_cm-1_per_GPa": 3.1, "highest_mode_gruneisen_parameter": 0.27, "least_gruneisen_parameter_of_modes_from_50_cm-1": 0.17, "modes": [{"frequency_cm-1": 19, "symmetry": "E′", "allowed_in": "Raman and infrared", "gruneisen_parameter": null, "slope_cm-1_per_GPa": null, "kinetic_energy_and_motion": "Mo 48%, Se 33%, S 19%"}, {"frequency_cm-1": 22, "symmetry": "E″", "allowed_in": "Raman", "gruneisen_parameter": null, "slope_cm-1_per_GPa": null, "kinetic_energy_and_motion": "Mo 60%, S 40%"}, {"frequency_cm-1": 30, "symmetry": "E′", "allowed_in": "Raman and infrared", "gruneisen_parameter": null, "slope_cm-1_per_GPa": null, "kinetic_energy_and_motion": "Mo 57%, S 35%"}, {"frequency_cm-1": 34, "symmetry": "A2″", "allowed_in": "infrared", "gruneisen_parameter": null, "slope_cm-1_per_GPa": null, "kinetic_energy_and_motion": "Mo 48%, Se 34%, S 18%"}, {"frequency_cm-1": 38, "symmetry": "A1′", "allowed_in": "Raman", "gruneisen_parameter": null, "slope_cm-1_per_GPa": null, "kinetic_energy_and_motion": "Mo 60%, S 40%"}, {"frequency_cm-1": 52, "symmetry": "A2″", "allowed_in": "infrared", "gruneisen_parameter": 8.3, "slope_cm-1_per_GPa": 10.8, "kinetic_energy_and_motion": "Mo 58%, S 35%"}, {"frequency_cm-1": 172, "symmetry": "E″", "allowed_in": "Raman", "gruneisen_parameter": 0.23, "slope_cm-1_per_GPa": 1.0, "kinetic_energy_and_motion": "Se 100%"}, {"frequency_cm-1": 248, "symmetry": "A1′", "allowed_in": "Raman", "gruneisen_parameter": 0.32, "slope_cm-1_per_GPa": 1.9, "kinetic_energy_and_motion": "Se 100%; stretches Mo–Se"}, {"frequency_cm-1": 282, "symmetry": "E″", "allowed_in": "Raman", "gruneisen_parameter": 0.24, "slope_cm-1_per_GPa": 1.7, "kinetic_energy_and_motion": "S 100%; stretches Mo–S"}, {"frequency_cm-1": 282, "symmetry": "E′", "allowed_in": "Raman and infrared", "gruneisen_parameter": 0.28, "slope_cm-1_per_GPa": 1.9, "kinetic_energy_and_motion": "S 100%; stretches Mo–S"}, {"frequency_cm-1": 283, "symmetry": "E″", "allowed_in": "Raman", "gruneisen_parameter": 0.31, "slope_cm-1_per_GPa": 2.2, "kinetic_energy_and_motion": "S 100%; stretches Mo–S"}, {"frequency_cm-1": 294, "symmetry": "E′", "allowed_in": "Raman and infrared", "gruneisen_parameter": 0.17, "slope_cm-1_per_GPa": 1.2, "kinetic_energy_and_motion": "Mo 62%, Se 38%; stretches Mo–Se"}, {"frequency_cm-1": 362, "symmetry": "A2″", "allowed_in": "infrared", "gruneisen_parameter": 0.18, "slope_cm-1_per_GPa": 1.6, "kinetic_energy_and_motion": "Mo 62%, Se 38%; stretches Mo–Se"}, {"frequency_cm-1": 378, "symmetry": "E′", "allowed_in": "Raman and infrared", "gruneisen_parameter": 0.22, "slope_cm-1_per_GPa": 2.1, "kinetic_energy_and_motion": "S 60%, Mo 40%; stretches Mo–S"}, {"frequency_cm-1": 378, "symmetry": "E″", "allowed_in": "Raman", "gruneisen_parameter": 0.23, "slope_cm-1_per_GPa": 2.1, "kinetic_energy_and_motion": "S 60%, Mo 40%; stretches Mo–S"}, {"frequency_cm-1": 379, "symmetry": "E′", "allowed_in": "Raman and infrared", "gruneisen_parameter": 0.23, "slope_cm-1_per_GPa": 2.2, "kinetic_energy_and_motion": "S 60%, Mo 40%; stretches Mo–S"}, {"frequency_cm-1": 409, "symmetry": "A1′", "allowed_in": "Raman", "gruneisen_parameter": 0.18, "slope_cm-1_per_GPa": 1.9, "kinetic_energy_and_motion": "S 100%; stretches Mo–S"}, {"frequency_cm-1": 411, "symmetry": "A2″", "allowed_in": "infrared", "gruneisen_parameter": 0.27, "slope_cm-1_per_GPa": 2.7, "kinetic_energy_and_motion": "S 100%; stretches Mo–S"}, {"frequency_cm-1": 413, "symmetry": "A1′", "allowed_in": "Raman", "gruneisen_parameter": 0.36, "slope_cm-1_per_GPa": 3.6, "kinetic_energy_and_motion": "S 100%; stretches Mo–S"}, {"frequency_cm-1": 465, "symmetry": "A2″", "allowed_in": "infrared", "gruneisen_parameter": 0.18, "slope_cm-1_per_GPa": 2.1, "kinetic_energy_and_motion": "S 60%, Mo 40%; stretches Mo–S"}, {"frequency_cm-1": 467, "symmetry": "A1′", "allowed_in": "Raman", "gruneisen_parameter": 0.23, "slope_cm-1_per_GPa": 2.7, "kinetic_energy_and_motion": "S 61%, Mo 39%; stretches Mo–S"}, {"frequency_cm-1": 468, "symmetry": "A2″", "allowed_in": "infrared", "gruneisen_parameter": 0.27, "slope_cm-1_per_GPa": 3.1, "kinetic_energy_and_motion": "S 61%, Mo 39%; stretches Mo–S"}], "bulk_modulus_GPa": 40, "percent_change_of_axes_for_1_percent_of_volume": {"a": 0.11, "c": 0.78}}, "structure": {"cell": {"a": 3.204, "c": 25.206}, "sites": [["Mo", "1a", 0, 0, 0], ["Mo", "1b", 0, 0, 0.5], ["Mo", "2h", "1/3", "2/3", 0.2456], ["Se", "2h", "1/3", "2/3", 0.4328], ["S", "2g", 0, 0, 0.1843], ["S", "2g", 0, 0, 0.307], ["S", "2h", "1/3", "2/3", 0.0613]], "relaxed_in": "r²SCAN+rVV10", "starting_structure": "a calculated one from the Alexandria database"}, "ground_state": {"method": "r²SCAN+rVV10", "program": "dft", "energy_above_hull_meV_per_atom": 9, "magnetic_order": "none"}, "notes_on_the_results": {"notes": ["The lowest frequency is too near zero to tell whether the crystal would distort, since for such a vibration a real one under 20 cm⁻¹ can't be told from an imaginary one.", "In its harmonic spectrum, by frozen waves, a mode at Γ or on the zone's boundary is too soft, beside the calculation's noise, to be sure of its frequency or that it's real.", "The remaining notes are on the crystal's structure and ground state.", "The crystal's relaxation began in space group P3m1 with 12 atoms in the primitive cell, and ended within 0.03 Å of the higher symmetry of space group P-6m2.", "At its size, the gap in r²SCAN+rVV10 is typically 20 to 40% too narrow, by our tests, and can be under half the real one."]}, "run_times": {"this_property": ["r²SCAN+rVV10 relaxation in a fixed cell, 5 runs (12 atoms, 288 k-points): from 8 s (1 step) to 24 s (4 steps) on 16 vCPUs (AMD EPYC), summing to 81 s.", "r²SCAN+rVV10 finite-difference Γ-point phonons with their ground state, 4 runs (12 atoms): from 2.1 min (200 k-points) to 5.0 min (450 k-points) on 16 vCPUs, summing to 15 min.", "Together these used 4.4 vCPU-hours."]}}